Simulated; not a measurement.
{"formula": "Cs2Sn2ICl5", "space_group": "Amm2", "property": "Mössbauer parameters", "of": {"nucleus": "119Sn"}, "method": {"name": "r²SCAN+rVV10", "program": "dft", "known_error": "In our tests its isomer shifts missed 27 measured ones by 0.12 mm/s on average, and its splittings were typically a quarter off, and too large for tin(II)."}, "notes": ["The parameters are for atoms at rest. Velocities are for the γ ray of 23.87 keV. The splitting has the sign of eQVzz, for the excited level's tabulated quadrupole moment Q of −132 mb (Stone, IAEA, INDC(NDS)-0833, 2021).", "The isomer shift is against CaSnO₃ or SnO₂, from the density at the nucleus by a straight line that is fitted to the measured shifts of 27 sites. How well it ranks similar crystals hasn't been tested.", "Spin–orbit coupling is left out, which can move the gradients at and beside Sn and I. In our tests it moved some heavy elements' by next to nothing, and Bi's in Bi₂Se₃ by over half.", "The remaining notes are on the crystal's structure and ground state.", "The gap of a halide in r²SCAN+rVV10 is typically 25 to 35% too narrow, by our tests.", "With spin–orbit coupling a gap in r²SCAN+rVV10 is usually too narrow, so it needn't be nearer the real one than the gap without."], "caution": "The crystal's structure or ground state is in some doubt; see the notes after the results.", "values": {"sites": {"Sn": {"isomer_shift_mm_per_s": 4.01, "quadrupole_splitting_mm_per_s": 0.44, "Vzz_1e21_V_per_m2": -5.09, "asymmetry": 0.52, "Vzz_axis": "towards a neighbouring Cl"}}}, "structure": {"cell": {"a": 5.549, "b": 11.735, "c": 11.133}, "sites": [["Cs", "2a", 0, 0, 0], ["Cs", "2a", 0, 0, 0.4667], ["Sn", "4e", 0.5, 0.2343, 0.2276], ["I", "2b", 0.5, 0, 0.7562], ["Cl", "2b", 0.5, 0, 0.1979], ["Cl", "4d", 0, 0.2215, 0.2301], ["Cl", "4e", 0.5, 0.2054, 0.4564]], "relaxed_in": "r²SCAN+rVV10", "starting_structure": "a calculated one, made by putting other elements into a structure from the Materials Project or the Crystallography Open Database and relaxing it with the learned potential PET-OMat"}, "ground_state": {"method": "r²SCAN+rVV10", "program": "dft", "energy_above_hull_meV_per_atom": 31, "magnetic_order": "none"}, "notes_on_the_results": {"notes": ["By Löwdin's projections, Sn's valence shell holds 1.89 s and 1.47 p electrons, of which the p orbital along the axis of Vzz holds 0.50 electrons, and the two across it 0.48 each on average. These counts move charge from anions to cations, so they compare only between sites with like neighbours, and to about 0.03 electron. In our tests an imbalance of under 0.2 electron followed the gradient poorly. In a few test crystals an s electron was worth about +3.6 mm/s of shift, and a p electron −0.4.", "The remaining notes are on the crystal's structure and ground state.", "The crystal's relaxation moved far from the starting structure."]}, "run_times": {"this_property": ["r²SCAN+rVV10 single point with electric field gradients (10 atoms, 120 k-points): 34 s on 4 vCPUs (Intel Xeon).", "r²SCAN+rVV10 single point (10 atoms, 120 k-points): 44 s on 4 vCPUs (Intel Xeon).", "Together these used 5.2 vCPU-minutes."]}}